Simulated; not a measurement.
{"formula": "NaMgF3", "space_group": "Cmcm", "property": "relaxed structure and formation energy", "method": {"name": "r²SCAN", "program": "dft", "known_error": "On oxides and halides in our tests, it missed measured formation enthalpies by 0.07 eV per atom and volumes by 1% on average. Its competing phases and elements may have used any of our builds. Put on one zero, their energies agreed within 0.13 meV per atom in nine of ten, but about one magnetic run in fifty ended in another state."}, "notes": ["A learned potential took the relaxation's first steps, and DFT finished it. No distortion of lower symmetry was looked for, except any that an order of spins or orbitals brings, so the crystal may be unstable against one.", "The hull is built from a list of measured and predicted phases of these elements, in the same method. Most of those were relaxed by a learned potential and then loosely by DFT, which in a few left the potential's cell as it was.", "A label such as F1 counts that element's sites, in the structure's order.", "The formation energy is relative to bcc Na, hcp Mg and F₂ molecules.", "A real form can lie above another if it is made at high pressure or temperature. DFT can also misrank two forms, as r²SCAN puts rutile above anatase, and hcp Co above bcc.", "The gap of a halide in r²SCAN is typically 25 to 35% too narrow, by our tests."], "values": {"formation_energy_eV_per_atom": -3.485, "energy_above_hull_meV_per_atom": 28, "cohesive_energy_eV_per_atom": 4.57, "band_gap_eV": 7.92, "gap_is_direct": true, "least_direct_gap_eV": 7.92, "density_g_per_cm3": 3.18, "volume_Å3_per_atom": 10.9, "magnetic_order": "none", "dimensions_of_bonding": 3, "is_polar": false, "nearest_neighbours_Å": {"Mg–F": 1.97, "Na–F": 2.27}, "neighbours": {"Na": "8 F (2 at 2.27, 4 at 2.42 and 2 at 2.54 Å)", "Mg": "6 F (2 at 1.97 and 4 at 2.00 Å) [MgF₆ octahedron, angles 84 to 96°]", "F1": "2 Mg at 1.97 Å (137° apart) and 2 Na at 2.27 Å", "F2": "2 Mg at 2.00 Å (96° apart) and 3 Na (2 at 2.42 and 1 at 2.54 Å)"}, "shortest_distances_of_other_pairs_Å": {"Na–Na": 2.99, "Mg–Mg": 2.99, "Na–Mg": 3.14}, "lowest_mixture_of_other_formulas": [{"formula": "Na2MgF4", "space_group": "Pbam", "share_of_atoms": 0.7, "formation_energy_eV_per_atom": -3.341, "structure_is_from": "Alexandria"}, {"formula": "MgF2", "space_group": "P4_2/mnm", "share_of_atoms": 0.3, "formation_energy_eV_per_atom": -3.835, "structure_is_from": "the Materials Project"}], "energy_above_that_mixture_meV_per_atom": 4}, "measured": ["Measured on NaMgF3 (neighborite, Pnma): density 3.06 g/cm³ (calculated from lattice constants, X-ray cell).", "Measured on NaMgF3 (neighborite, Pnma): density 3.03 g/cm³ (measured specific gravity).", "Measured on NaMgF3 (neighborite, Pnma): density 3.06 g/cm³ (calculated from X-ray cell).", "Measured on NaMgF3 (Pnma): formation enthalpy -1716 kJ/mol (298 K).", "Measured on NaMgF3 (Pnma): formation enthalpy -1702 kJ/mol (powder, 298 K, precipitation calorimetry).", "Measured on NaMgF3 (Pnma): volume 11.20 Å³/atom (175 K, diffraction).", "Measured on NaMgF3 (Pnma): volume 11.23 Å³/atom (225 K, diffraction).", "Measured on NaMgF3 (Pnma): volume 11.27 Å³/atom (275 K, diffraction)."], "structure": {"cell": {"a": 2.987, "b": 9.963, "c": 7.326}, "sites": [["Na", "4c", 0, 0.2561, 0.25], ["Mg", "4a", 0, 0, 0], ["F", "4c", 0, 0.9282, 0.25], ["F", "8f", 0, 0.3728, 0.5578]], "relaxed_in": "r²SCAN", "before_relaxation": {"source": "a calculated one from the Materials Project", "space_group": "Cmcm", "cell": {"a": 2.972, "b": 9.903, "c": 7.291}, "sites": [["Na", "4c", 0, 0.2559, 0.25], ["Mg", "4a", 0, 0, 0], ["F", "4c", 0, 0.9279, 0.25], ["F", "8f", 0, 0.3721, 0.5581]]}}, "notes_on_the_results": {"notes": ["Through its 8 F, Na shares faces with 2 Na, edges with 4 Na and 6 Mg, and corners with 4 Mg. Through its 6 F, Mg shares edges with 6 Na and 2 Mg, and corners with 4 Na and 2 Mg (Mg–F–Mg 137°).", "The crystal lies 28 meV per atom above another structure of this formula, a measured one (COD 9010943) in space group Pnma. That structure has a formation energy of −3.513 eV per atom and 11.1 Å³ per atom, and is listed with 20 atoms in its primitive cell. On its own mesh of k-points, that structure's gap is 8.1 eV in r²SCAN.", "The relaxed crystal is itself among the listed phases, one from the Materials Project, and the Materials Project or the COD lists a sample in its space group.", "No moments survive from a start with parallel spins.", "The band gap is direct, at Γ."]}, "run_times": {"relaxation_and_ground_state": ["r²SCAN single point, 2 runs (10 atoms): 11 s (96 k-points, spin-polarised) and 12 s (432 k-points) on 4 vCPUs (AMD EPYC).", "r²SCAN relaxation (10 atoms, 96 k-points, 5 steps): 9 s on 4 vCPUs (AMD EPYC).", "r²SCAN single point with band energies, 2 runs (10 atoms, 96 k-points): 9 s (bands at 4 k-points) and 13 s (bands at 118 k-points) on 4 vCPUs (AMD EPYC).", "Together these used 3.6 vCPU-minutes."]}}